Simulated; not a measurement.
{"step": "WF6* + Si(CH3)3* → WF5* + SiF(CH3)3*", "face": "W(110)", "about": "Part of a network of reactions for the thermal atomic layer deposition of W on itself. The slab was cut from the crystal at rev-vdW-DF2's lattice (a = 3.172 Å), and is 6.7 Å thick, with its lowest 50% of atoms held. In rev-vdW-DF2's tests of this slab with Cl, CO and an adatom, a finer k-mesh than the energies' moved an energy of adsorption by up to 0.04 eV (2.1%), a wider cell (where the site was the same) by 0.010 eV (0.5%), and more held layers by 0.02 eV (0.8%), where the percentages are of those energies' mean size.", "method": "Plane-wave PAW DFT in our DFT code. rev-vdW-DF2 made the structures and vibrations, from starts that learned potentials proposed, and r²SCAN+rVV10, optB88-vdW and RPBE are single points on those structures. optB88-vdW is close kin to rev-vdW-DF2, so their agreement shows little, and RPBE has no dispersion, so it binds large fragments too weakly. A star marks what is adsorbed. Each fragment is alone in its cell on a clean face, where a film that grows is crowded and rough. Energies are electronic, with no zero-point energy unless they say so. The slab is W100, with its lowest 50 atoms held, in a cell of 1.78 nm² by 25 Å, with a dipole correction. Its k-mesh is 2×2 shifted for structures and 3×3 shifted for energies, which are extrapolated from a Gaussian smearing of 0.2 eV. Each energy had a search for lower electronic states. rev-vdW-DF2's also tested for a magnet, and the other methods have spin only where it found one. Wavenumbers are with the slab held still, so by the reduced mass the stretch of a bond to one of its atoms is too low, by up to about half where that atom is much the lighter. Reactants and products are each at their lowest found, and apart, from runs that aren't among those timed here. For a metal complex that any cycle doses, a whole silane, H2, O2, O3 and N2O, that is only among the forms in which it lands from the gas. Atoms count as bonded within 1.22 times the sum of their covalent radii plus 0.1 Å, and hollows of different stacking aren't told apart.", "search": "The learned potential PET-MAD began 36 scans and 80 guesses with the bonds half made, and refined the lowest. Another learned potential climbed from 32 copies of the lowest tops. DFT tried 3 of the lowest paths, and a lower one may exist. Moves between sites and conformers are taken to be faster than the step. One calculator jumped between all these structures, which is the likely cause of any warning on its trajectory's energy.", "known_errors": ["Against 15 barriers of small molecules on Ru, Rh, Ir and NiAl, derived from measurements (three are those of functionals that match molecular beams, one of them RPBE), the mean absolute error was 0.41 eV (46% of the mean size) in rev-vdW-DF2, 0.50 (55%) in r²SCAN+rVV10, 0.35 (39%) in optB88-vdW and 0.16 (18%) in RPBE. On average rev-vdW-DF2 put the 7 from the gas 0.56 eV (77%) too low, the 5 splittings on the surface 0.29 eV (31%) too low and the 3 recombinations 0.28 eV (22%) too high. In rev-vdW-DF2, 29 differences between them of over 0.2 eV (0.87 on average) were 58% off, and 86% had the right sign. So rev-vdW-DF2 missed our pass mark (0.2 eV and 25%, with differences under 50% off and 85% right in sign). RPBE met it. Trends between faces are barely tested. No measured case had a halogen, a precursor or a large ligand, or was on Mo or a silicide.", "In all 26 whole reactions that were checked against tabulated enthalpies (of metal halides, carbonyls and RuO₄), all four methods put the way from the gaseous precursor to the film too far uphill, by a mean 1.6 to 1.9 eV a molecule (47% to 57% of the mean size). Their spread doesn't show this error, and how it's shared among the steps is unknown.", "A random 162 steps were searched again on PET-MAD alone, about three times as hard and from another seed. In rev-vdW-DF2 its top was over 0.1 eV lower (about 14% of a typical barrier) in 24, and that much higher in 11. Only 10 of the lower ones were converged saddles that lead to the products, and those were at most 0.5 eV lower.", "As a test of the program alone, VASP made r²SCAN+rVV10 single points on the same structures for 1099 steps of smaller fragments without spin. Its barriers differed from our DFT code's by a mean 0.004 eV (0.6% of their mean size), and by at most 0.03."], "outcome": "On the lowest proposed path DFT couldn't converge this step's saddle, so the barrier is only an estimate, which may be too high or too low. The top is no stationary point: DFT relaxed it with its reacting coordinates held where PET-MAD's path was highest, and with springs on any other bond within the adsorbate that was about to part. Its distances from the slab were held too, as a first relaxation slid away from that point or was otherwise unsound. ", "reaction_energy_eV": {"rev-vdW-DF2": -1.5, "r²SCAN+rVV10": -1.47, "optB88-vdW": -1.57, "RPBE": -1.55, "range": "0.10 eV, 7% of their mean size (0.10 eV without RPBE)", "signs": "agree"}, "in_rev-vdW-DF2": {"apart": {"WF6*": "F to 1 W (×3)", "Si(CH3)3*": "Si to 3 W; C to 1 W (×2); H to 1 W (×2)", "WF5*": "W to 4 W; F to 1 W (×4)", "SiF(CH3)3*": "F to 1 W"}, "at_the_top": {"bonds_to_the_slab_Å": {"F2–W(s)": [2.17], "F3–W(s)": [2.37], "F7–W(s)": [2.19], "Si12–W(s)": [2.59, 2.75, 2.99], "H18–W(s)": [2.11]}, "own_bonds_Å": {"W1–F2": 2.02, "W1–F3": 2.08, "W1–F4": 1.86, "W1–F5": 1.88, "W1–F6": 1.88, "W1–F7": 1.97, "C8–Si12": 1.91, "Si12–C13": 1.89, "Si12–C17": 1.93}, "bader_charge_e": -1.29, "bader_charges_e": {"W1": 2.82, "F2": -0.72, "F3": -0.74, "F4": -0.59, "F5": -0.59, "F6": -0.61, "F7": -0.7, "C8": -0.71, "Si12": 1.81, "C13": -0.7, "C17": -0.73}, "work_function_eV": {"clean": 5.04, "with_it": 4.94}, "d_band_centre_of_the_bonded_atoms_when_clean_eV": 0.01, "moment_of_the_cell_μB": 1.27, "largest_move_of_a_slab_atom_Å": 0.11, "structure_Å": "W1 0.00 0.00 3.44; F2 -1.22 1.04 2.22; F3 1.60 0.19 2.12; F4 0.55 1.58 4.25; F5 -1.47 -0.30 4.56; F6 1.08 -1.19 4.42; F7 -0.54 -1.44 2.21; C8 3.73 1.70 2.72; H9 3.00 2.15 2.01; H10 3.10 1.44 3.59; H11 4.44 2.50 2.98; Si12 4.71 0.14 2.24; C13 4.26 -1.30 3.39; H14 3.21 -1.58 3.29; H15 4.88 -2.18 3.20; H16 4.44 -0.96 4.42; C17 6.50 0.62 2.76; H18 7.25 1.18 2.10; H19 6.42 1.32 3.61; H20 7.06 -0.27 3.07; W(s) -1.68 1.13 0.10; W(s) 1.07 1.11 0.00; W(s) -0.77 -1.52 0.03; W(s) 4.73 -1.48 0.01; W(s) 3.83 1.15 0.02; W(s) 6.57 1.10 0.11"}}, "notes": ["WF6* is taken as it lands from the gas, with no full bond from its W to the slab. A form with one may be much lower, and may be the one in which it lands on another face.", "SiF(CH3)3* is taken as it lands from the gas, with no full bond from its Si to the slab. A form with one may be much lower, and may be the one in which it lands on another face.", "Whatever has over nine atoms other than H is in a wider cell than the rest. Each energy is taken against its own cell's clean slab.", "Past the top further bonds part, to give WF5* + SiF(CH3)2* + CH3*, so the path doesn't end at the equation's products, and any backward rate follows only from detailed balance."], "run_times": ["a search for a fragment's poses with the learned potential PET-MAD (107 atoms): 579 s on 16 vCPUs (AMD EPYC).", "a search for a step's saddles with the learned potential PET-MAD (120 atoms): 4,320 s on 16 vCPUs (AMD EPYC).", "rev-vdW-DF2 search for a saddle and its ends in our DFT code, with the learned potential PET-MAD choosing the steps (120 atoms): 20,992 s on 16 vCPUs (AMD EPYC).", "rev-vdW-DF2 relaxation of a slab in our DFT code (100 atoms): 89 s on 16 vCPUs (AMD EPYC).", "rev-vdW-DF2 single point on a slab in our DFT code, with a search for lower electronic states, 2 runs (100 atoms): 66 to 1,211 s each on 16 vCPUs (AMD EPYC, Intel Xeon).", "r²SCAN+rVV10 single point on a slab in our DFT code, with a search for lower electronic states (100 atoms): 385 s on 16 vCPUs (AMD EPYC).", "optB88-vdW single point on a slab in our DFT code, with a search for lower electronic states (100 atoms): 130 s on 16 vCPUs (AMD EPYC).", "RPBE single point on a slab in our DFT code, with a search for lower electronic states (100 atoms): 159 s on 16 vCPUs (Intel Xeon).", "searches for saddles and their ends with a learned potential, and not DFT (120 atoms): 53 s on one shared H100.", "rev-vdW-DF2 relaxation of a held top in our DFT code, with the learned potential PET-MAD choosing the steps (120 atoms): 1,151 s on 16 vCPUs (Intel Xeon).", "rev-vdW-DF2 single point on a slab in our DFT code, with a search for lower electronic states (120 atoms): 439 s on 32 vCPUs (AMD EPYC).", "r²SCAN+rVV10 single point on a slab in our DFT code, with a search for lower electronic states (120 atoms): 556 s on 32 vCPUs (AMD EPYC).", "optB88-vdW single point on a slab in our DFT code, with a search for lower electronic states (120 atoms): 372 s on 32 vCPUs (AMD EPYC).", "RPBE single point on a slab in our DFT code, with a search for lower electronic states (120 atoms): 391 s on 32 vCPUs (AMD EPYC).", "rev-vdW-DF2 force constants of an adsorbate by finite differences in our DFT code, 4 runs (120 atoms): 2,296 to 3,090 s each on 16 vCPUs (AMD EPYC, Intel Xeon)."]}